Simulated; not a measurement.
{"formula": "Rb2B2S7", "space_group": "C2/c", "property": "refractive index and optical absorption", "method": {"name": "r²SCAN+rVV10 by independent particles, moved to HSE06's gap, without excitons, local fields, phonons or spin–orbit coupling", "program": "dft", "known_error": "In our tests on 54 crystals with direct gaps over 1.2 eV, it missed the refractive index measured below the gap by 3% on average, while Abbe numbers were about a quarter too high, and absorption near the edge was often only half the measured."}, "notes": ["The onsets share the error of HSE06's gap. In our tests on 150 semiconductors to which it gave 1 to 4 eV, HSE06 missed the measured gap by 0.3 eV on average, and was up to about 1 eV too narrow in ionic ones.", "Coordinates of k are in the reciprocal axes of the conventional cell.", "The remaining notes are on the crystal's structure and ground state.", "The gap in r²SCAN+rVV10 is typically 20 to 30% too narrow, by our tests."], "values": {"refractive_index_at_long_wavelengths": 2.04, "electronic_permittivity": 4.16, "refractive_index_at_589_nm": 2.1, "refractive_index_at_589_nm_by_polarisation": {"at 11° from c": 1.98, "along b": 1.99, "at 44° from a": 2.32}, "birefringence_at_long_wavelengths": 0.289, "birefringence_at_589_nm": 0.332, "abbe_number": 22, "onset_of_direct_absorption_at_1_per_μm_eV": 3.98, "onset_above_band_gap_eV": 0.15, "onset_of_direct_absorption_at_10_per_μm_eV": 4.48, "direct_absorption_at_589_nm_per_μm": 0, "efficiency_of_an_ideal_solar_cell_0.5_μm_thick_by_direct_absorption_percent": 0.0}, "structure": {"cell": {"a": 15.015, "b": 7, "c": 11.935, "beta": 123.21}, "sites": [["Rb", "8f", 0.1034, 0.2379, 0.0208], ["B", "8f", 0.1161, 0.2722, 0.3516], ["S", "4e", 0, 0.4475, 0.25], ["S", "8f", 0.0767, 0.0236, 0.2692], ["S", "8f", 0.137, 0.2858, 0.5247], ["S", "8f", 0.2291, 0.3778, 0.3434]], "relaxed_in": "r²SCAN+rVV10", "starting_structure": "a guess, made by putting other elements into another crystal's structure, and relaxing or resizing it with learned potentials"}, "ground_state": {"method": "r²SCAN+rVV10", "program": "dft", "energy_above_hull_meV_per_atom": 0, "magnetic_order": "none"}, "notes_on_the_results": {"notes": ["Every transition is moved up by 0.86 eV, which makes the least direct gap 3.90 eV, as in HSE06. The band gap in HSE06 is 3.82 eV, and without phonons nothing is absorbed between the two.", "The transition across r²SCAN+rVV10's least direct gap, at a point near k = (1, 0.19, 0), is weak: its Kane energy 2|p|²/m is 0.01 eV, as a mean over polarisations. The first transition at that point whose mean Kane energy is 1 eV or more lies 0.87 eV higher.", "The polarisations' onsets lie close together: their spread, from where one reaches 1 per μm to where all do, is 0.07 eV.", "Up to 11 eV, the mean ε₂, smoothed by 0.1 eV, has peaks of 3.2 at 4.8 eV, 5.5 at 6.4 eV and 6.3 at 7.9 eV."]}, "run_times": {"this_property": ["HSE06 single point with band energies (22 atoms, 24 k-points, bands at 6 k-points): 43 s on 32 vCPUs (Intel Xeon).", "r²SCAN+rVV10 single point with independent-particle optics (22 atoms, 32 k-points, 16-point k-mesh for the optics, 163 bands, k·p interpolation between the k-points): 24 s on 16 vCPUs (AMD EPYC).", "r²SCAN+rVV10 single point with independent-particle optics (22 atoms, 32 k-points, 1 k-point for the optics, 43 empty bands): 13 s on 16 vCPUs (AMD EPYC).", "Together these used 33 vCPU-minutes."]}}